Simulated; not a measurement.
{"material": "amorphous Si₇₁Al₁₅B₁₄ oxide", "family": "silicate glasses and oxynitrides", "design": {"base": "Si", "second": "B", "second_percent": 14, "third": "Al", "third_percent": 15, "fourth": null, "fourth_percent": 0, "nitrogen": 0}, "nominal_atomic_percent": {"Al": 5.25, "B": 4.9, "O": 64.97, "Si": 24.87}, "method": "One cell of this glass, which learned potentials quenched from the melt and DFT then relaxed. One cell's values scatter about the glass's. Springs kept the hot anions from pairing. So fast a quench leaves more disorder than a real glass has, and the composition may really crystallise or unmix. VASP then calculated the cells in r²SCAN+rVV10 at one k-point, without spin. A cell counts as relaxed if no force is over 0.15 eV/Å. A learned potential proposes how the ions follow a strain or a field, and directions in which it slides are pinned. That can leave one cell's modulus a fifth too high. The moduli are Voigt's averages, an upper bound. Neighbours are counted within 1.32 times the cation's usual distance to its three nearest anions, and their means are over the cations. The mean bond length averages each kind of bond's median. The formation energy is from the elements' crystals and molecules, whose runs had their own cutoff and k-meshes, with no correction. The electrons' responses are plain r²SCAN's. The spectrum is of independent electrons on a finer mesh, with the empty bands raised by HSE06's shift. Tauc's line is fitted where α is 30,000 to 200,000 per cm, and no gap is given where it ends well below the cells' lowest transitions. The index is at 633 nm, from ε∞ in a finite field, with that spectrum's dispersion.", "check_against_measurements": {"summary": "Against measurements on dense films and bulk glasses of oxides and oxynitrides, this method's mean error, and its root-mean-square error in a change, were: density 1% low and 5% (45 cases); Young's modulus 18% low and 21% (29 cases); index 1% high and 3% (34 cases); dielectric constant κ 3% low and 37% (76 cases); Tauc gap 13% low and 23% (31 cases, and 1 with no value). Over amorphous materials of all sorts, they were 1% high and 2% for 50 bond lengths, and 1% high and 13% for 53 coordination numbers. No formation energy or thermal conductivity was compared.", "properties": {"density": {"bar": "met", "least_change_taken_as_resolved": "12%"}, "Young's modulus": {"bar": "missed, with an error in a change of 21% (23% among films), against a bar of 11% and 64% for predicting no change", "least_change_taken_as_resolved": "26%"}, "refractive index": {"bar": "missed, with an error in a change of 4.1% among films, against a bar of 3.5% and 19% for predicting no change", "least_change_taken_as_resolved": "7%"}, "dielectric constant κ": {"bar": "missed, with an error in a change of 37% (45% among films), against a bar of 15% and 90% for predicting no change", "least_change_taken_as_resolved": "45%"}, "Tauc gap": {"bar": "missed, with an error in a change of 23%, against a bar of 9% and 39% for predicting no change", "least_change_taken_as_resolved": "26%"}, "mean bond length": {"bar": "missed, with an error in a change of 2.7% among films, against a bar of 2% and 22% for predicting no change", "least_change_taken_as_resolved": "4%"}, "mean coordination number": {"bar": "missed, with an error in a change of 13% (15% among films), against a bar of 10% and 69% for predicting no change", "least_change_taken_as_resolved": "17%"}}}, "atoms_in_the_cell": {"Al": 6, "B": 4, "O": 65, "Si": 25}, "density_g_per_cm3": 2.134, "youngs_modulus_gpa": 67.828, "mean_coordination": 3.886, "mean_bond_length_angstrom": 1.615, "formation_energy_ev_per_atom": -2.952, "static_dielectric_constant": 3.898, "refractive_index": 1.459, "tauc_gap_ev": 7.2, "bulk_modulus_gpa": 40.876, "shear_modulus_gpa": 27.72, "electronic_dielectric_constant": 2.106, "hse06_gap_between_levels_at_gamma_ev": 6.272, "failures": [], "structure_from_the_learned_potential": {"cubic_cell_side_angstrom": 11.49, "positions_angstrom": {"Al": [[0.14, 7.336, 8.243], [10.499, 7.836, 11.404], [5.487, 10.596, 3.467], [2.143, 5.799, 7.78], [5.57, 1.692, 3.767], [3.63, 10.614, 5.289]], "B": [[8.155, 9.344, 0.83], [10.392, 2.327, 8.158], [4.642, 1.709, 1.018], [9.776, 9.067, 6.846]], "O": [[5.865, 6.165, 8.652], [11.049, 8.443, 9.632], [8.814, 9.172, 5.91], [0.513, 5.708, 8.386], [3.42, 5.263, 8.789], [9.217, 0.343, 5.779], [0.31, 9.757, 2.902], [6.7, 1.835, 9.169], [0.965, 1.34, 11.335], [0.281, 8.025, 1.038], [5.101, 10.051, 1.93], [9.432, 0.346, 3.195], [10.174, 2.503, 4.644], [6.807, 0.324, 3.307], [2.089, 4.186, 3.785], [5.365, 9.34, 10.909], [5.825, 8.759, 8.385], [3.463, 1.073, 0.686], [2.093, 3.091, 1.42], [9.732, 5.657, 2.672], [9.749, 1.531, 11.203], [0.552, 5.109, 1.737], [2.318, 7.949, 2.668], [1.008, 10.102, 8.195], [7.1, 8.508, 1.131], [1.875, 7.739, 7.75], [4.586, 7.584, 1.233], [7.333, 11.363, 7.581], [5.559, 1.841, 0.01], [1.373, 0.66, 2.333], [7.544, 7.254, 6.994], [5.389, 3.979, 9.98], [9.841, 10.198, 7.803], [11.488, 7.279, 3.701], [5.159, 1.385, 7.084], [6.851, 7.889, 4.526], [5.313, 4.009, 7.322], [1.004, 3.048, 5.832], [11.308, 2.265, 9.167], [10.607, 8.068, 7.044], [3.135, 5.538, 1.862], [8.08, 10.67, 1.261], [3.337, 9.263, 9.295], [4.636, 0.329, 4.447], [6.059, 2.755, 5.022], [9.198, 8.935, 0.118], [9.15, 6.763, 4.906], [4.452, 6.911, 3.764], [9.437, 1.315, 8.208], [8.051, 1.86, 1.633], [5.165, 11.167, 9.053], [2.321, 10.546, 4.254], [3.248, 10.01, 6.832], [9.921, 3.705, 1.016], [0.086, 0.271, 4.604], [10.328, 3.258, 7.173], [2.431, 5.275, 6.165], [10.183, 6.138, 0.034], [4.911, 2.149, 2.265], [4.88, 9.399, 4.671], [10.945, 11.154, 10.043], [3.559, 2.913, 5.635], [10.898, 4.976, 5.051], [5.021, 7.308, 6.345], [7.741, 3.32, 11.014]], "Si": [[5.047, 2.815, 6.275], [4.942, 4.829, 8.685], [11.134, 1.244, 10.451], [1.05, 11.061, 3.492], [8.091, 7.73, 5.546], [2.303, 3.909, 5.358], [1.96, 4.477, 2.211], [0.715, 8.225, 2.553], [5.523, 8.865, 0.943], [8.879, 0.135, 7.305], [10.956, 3.491, 5.679], [6.053, 7.362, 7.623], [4.916, 9.619, 9.418], [8.111, 0.395, 2.289], [6.066, 0.705, 8.228], [10.373, 6.161, 4.061], [10.477, 5.196, 1.293], [2.419, 9.279, 7.963], [11.131, 9.988, 9.018], [3.588, 7.001, 2.365], [6.328, 2.763, 10.446], [5.246, 7.801, 4.82], [10.108, 0.895, 4.538], [8.864, 2.649, 0.47], [1.969, 1.52, 1.106]]}}, "structure_relaxed_by_dft": {"cubic_cell_side_angstrom": 11.485, "positions_angstrom": {"Al": [[0.107, 7.332, 8.236], [10.544, 7.858, 11.388], [5.534, 10.567, 3.499], [2.107, 5.808, 7.754], [5.618, 1.665, 3.804], [3.644, 10.596, 5.281]], "B": [[8.205, 9.358, 0.816], [10.379, 2.375, 8.151], [4.619, 1.649, 1.064], [9.729, 9.089, 6.882]], "O": [[5.818, 6.157, 8.684], [11.055, 8.459, 9.633], [8.732, 9.178, 5.976], [0.472, 5.699, 8.34], [3.367, 5.243, 8.767], [9.205, 0.333, 5.78], [0.348, 9.746, 2.902], [6.678, 1.812, 9.2], [0.955, 1.37, 11.341], [0.341, 8.013, 1.023], [5.192, 10.006, 1.956], [9.476, 0.337, 3.191], [10.177, 2.485, 4.652], [6.853, 0.307, 3.339], [2.071, 4.206, 3.764], [5.366, 9.322, 10.906], [5.859, 8.745, 8.375], [3.43, 0.993, 0.772], [2.14, 3.09, 1.415], [9.731, 5.719, 2.638], [9.727, 1.564, 11.175], [0.544, 5.082, 1.703], [2.386, 7.975, 2.645], [1.016, 10.098, 8.198], [7.164, 8.487, 1.072], [1.848, 7.727, 7.742], [4.658, 7.543, 1.238], [7.314, 11.374, 7.579], [5.497, 1.821, 0.027], [1.27, 0.722, 2.363], [7.525, 7.165, 6.978], [5.33, 3.949, 9.982], [9.828, 10.233, 7.82], [0.079, 7.251, 3.679], [5.12, 1.404, 7.109], [6.838, 7.862, 4.533], [5.301, 4.02, 7.327], [1.003, 3.069, 5.821], [11.296, 2.299, 9.163], [10.572, 8.103, 7.069], [3.132, 5.541, 1.835], [8.084, 10.672, 1.271], [3.352, 9.215, 9.269], [4.707, 0.301, 4.503], [6.075, 2.751, 5.051], [9.281, 8.991, 0.124], [9.204, 6.859, 4.879], [4.455, 6.864, 3.768], [9.427, 1.356, 8.192], [8.059, 1.86, 1.649], [5.141, 11.142, 9.039], [2.372, 10.601, 4.2], [3.234, 9.988, 6.811], [9.874, 3.741, 1.003], [0.092, 0.22, 4.663], [10.318, 3.301, 7.162], [2.413, 5.307, 6.136], [10.193, 6.166, 0.002], [4.924, 2.076, 2.308], [4.862, 9.361, 4.666], [10.957, 11.191, 10.017], [3.558, 2.946, 5.617], [10.86, 4.977, 5.013], [4.999, 7.283, 6.357], [7.681, 3.318, 11.035]], "Si": [[5.033, 2.826, 6.283], [4.894, 4.818, 8.694], [11.127, 1.28, 10.446], [1.049, 11.068, 3.502], [8.08, 7.713, 5.556], [2.297, 3.935, 5.338], [1.958, 4.479, 2.186], [0.777, 8.222, 2.54], [5.579, 8.835, 0.935], [8.859, 0.169, 7.313], [10.945, 3.507, 5.669], [6.042, 7.326, 7.631], [4.927, 9.591, 9.407], [8.143, 0.394, 2.3], [6.038, 0.705, 8.234], [10.393, 6.188, 4.032], [10.466, 5.218, 1.266], [2.414, 9.257, 7.95], [11.131, 10.003, 9.015], [3.627, 6.985, 2.351], [6.275, 2.744, 10.464], [5.231, 7.766, 4.829], [10.121, 0.877, 4.556], [8.834, 2.664, 0.469], [1.945, 1.521, 1.132]]}}, "run_times": ["melt and quench on the learned potential PET-MAD-S 1.6 (with VASP's single points, to correct its pressure), 6 runs (97 to 100 atoms): 7,512 to 8,473 s each on 4 vCPUs (AMD EPYC).", "r²SCAN+rVV10 relaxation in VASP, 6 runs (97 to 100 atoms): 261 to 534 s each on 16 vCPUs (AMD EPYC, Intel Xeon).", "r²SCAN response to a field in VASP, 4 runs (100 atoms): 771 to 2,085 s each on 16 vCPUs (AMD EPYC, Intel Xeon).", "r²SCAN+rVV10 force constants in VASP, 4 runs (100 atoms): 481 to 674 s each on 16 vCPUs (AMD EPYC, Intel Xeon).", "r²SCAN+rVV10 elastic constants in VASP, 6 runs (97 to 100 atoms): 608 to 1,495 s each on 16 vCPUs (AMD EPYC, Intel Xeon).", "HSE06 levels in VASP, 4 runs (100 atoms): 131 to 244 s each on 16 vCPUs (AMD EPYC, Intel Xeon).", "r²SCAN optical spectrum in VASP, 4 runs (100 atoms): 560 to 792 s each on 16 vCPUs (AMD EPYC).", "r²SCAN response to a field in VASP (again, by damped steps, as the Born charges had missed their sum rule), 3 runs (100 atoms): 1,001 to 2,677 s each on 16 vCPUs (AMD EPYC, Intel Xeon)."]}